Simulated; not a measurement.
{"formula": "Ti5CN4", "space_group": "R-3m", "property": "optical response and colour of a metal", "method": {"name": "r²SCAN", "program": "dft", "known_error": "In our tests on 21 metals, its reflectance near 633 nm missed the measured one by 4 percentage points in the median, but by 19 to 28 in copper, TiN and AuAl₂, and in an earlier test by 38 in VN."}, "notes": ["The spectrum is that of independent particles, without local fields or spin–orbit coupling. The free electrons' damping isn't calculated, but taken as 0.1 eV. The transitions between bands are smeared by 0.1 eV, and their lifetimes, which would smooth peaks and dips, are left out.", "A reflectance is a flat surface's at normal incidence, and the colour is that of its mirror reflection in daylight. They and ε are means over polarisations. The film is free-standing and has that mean ε, and the sunlight is AM1.5G. The sphere is far smaller than the wavelength, and a value for a range is a mean over photon energy. The dip is the lowest clear local minimum from 390 to 750 nm, and its place is only rough.", "The lowest plasmon is taken as the first energy at which ε₁ rises through zero with an ε₂ under 2, or under 5 if that zero is sharp. The strongest peak of energy loss can lie far higher. Over 8 eV ε₁ often grazes zero, so the plasmon can be many eV wide, and another zero could have counted. Its energy hasn't been tested against measurement."], "values": {"unscreened_plasma_energy_of_free_electrons_eV": 6.48, "least_unscreened_plasma_energy_over_polarisations_eV": 6.11, "polarisation_of_plasmon_and_onset": "none, as they are those of the mean ε", "lowest_plasmon_eV": 12.59, "interband_onset_eV": null, "reflectance_percent": {"450 nm": 25, "550 nm": 27, "633 nm": 59, "650 nm": 66}, "permittivity_at_633_nm": {"ε1": -3.9, "ε2": 3.3}, "dip_in_reflectance": {"wavelength_nm": 510, "reflectance_percent": 24}, "interband_ε2": {"0.5 eV": 51, "0.75 eV": 15, "1 eV": 6.8, "1.25 eV": 4.2, "1.5 eV": 2.5, "2 eV": 2.9, "3 eV": 5.9, "5 eV": 8.6}, "plasmonic_quality_−ε1/ε2_at_633_nm": 1.2, "colour_CIELAB": {"L*": 64, "a*": 23, "b*": 12, "C*": 26}, "sunlight_absorbed_by_an_opaque_piece_percent": 34, "daylight_through_a_10_nm_film_percent": 66, "width_of_hyperbolic_range_eV": 0.0, "absorption_of_a_small_sphere_in_water_um2_per_um3": {"400 to 700 nm": 32, "700 to 1350 nm": 4.0}, "mean_interband_ε2_from_800_to_2500_nm": 12}, "structure": {"cell": {"a": 3.007, "c": 36.798}, "sites": [["Ti", "3a", 0, 0, 0], ["Ti", "6c", 0, 0, 0.1998], ["Ti", "6c", 0, 0, 0.3994], ["C", "3b", 0, 0, 0.5], ["N", "6c", 0, 0, 0.0988], ["N", "6c", 0, 0, 0.3001]], "relaxed_in": "r²SCAN", "starting_structure": "a calculated one from the Materials Project"}, "ground_state": {"method": "r²SCAN", "program": "dft", "energy_above_hull_meV_per_atom": 11, "magnetic_order": "none"}, "notes_on_the_results": {"notes": ["The free electrons' plasma energy is 6.48 eV (6.7 across c and 6.1 along c). The mean ε₁ first rises through zero at 2.24 eV, but with an ε₂ of 3.9 that is too damped to count as a plasmon. With such a loss a zero counts only if its width is under a fifth of its energy, and this one's width is 0.71 eV. The lowest zero that is sharp, or has little loss, is the plasmon at 12.59 eV.", "Up to 8 eV, the mean ε₂ of the transitions between bands has a local peak of 9.7 at 6.3 eV. It is already over 1 at 0.3 eV, the lowest energy that is looked at, so no onset is given. A clear window, in which it stays under 1 just above the plasmon, is looked for only where the plasmon lies under 5 eV.", "At 633 nm, depending on the polarisation, it reflects 56% across c and 65% along c, a contrast of 9 points.", "Between 0.5 and 5 eV, a small sphere of it in water absorbs with its most prominent peak at 1.99 eV, where its cross-section for each volume is 64 μm² per μm³ and ε is −3.8 + 2.8i for the polarisation that absorbs most. The sphere's plasmon needs ε₁ near −3.5 and a small ε₂.", "From 6.75 eV to 6.97 eV, ε₁ is negative for one polarisation and positive for another. But to count as hyperbolic it has to be larger in size than ε₂ in both, and no such range is 0.05 eV wide. Within that stretch it comes nearest at 6.84 eV, where ε is −0.37 + 9.0i across c and 0.36 + 9.4i along c."]}, "run_times": {"this_property": ["r²SCAN single point with independent-particle optics (10 atoms, 675 k-points, 59 empty bands): 28 min on 4 vCPUs (Intel Xeon)."]}}